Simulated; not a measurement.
{"series": "Permittivity and gap: perovskite BaTiO₃ with n times 1 Nd for Ba and 1 Al for Ti, with its cations in a quasi-random order, stress-free", "what_changes": "the share", "about": "These values are gathered from the members' own records, and the series may have further members that aren't given here. A pair of members is compared in the methods that have both. The methods disagree on it if two put it in opposite orders, each by more than any stated margin, and it's otherwise too close to tell if one is within that margin. Signs are counted likewise. A percentage is null where the mean size is within the margin. Agreement between methods doesn't show that they're right.", "quantities": [{"quantity": "1000 over the mean static permittivity", "methods_and_checks": [{"for": ["n = 0"], "about": "DFT in VASP at 0 K, in small ordered cells, from structures that the learned potential PET-MAD proposed. Each functional has its own relaxations. A ferroelectric cell's permittivity is that of one frozen domain. So a dopant or strain that makes it more polar can lower it here, and yet raise it at room temperature, by bringing the Curie point nearer. No such permittivity has a check against measurements. Of the checks against measurements that bear on such cells, r²SCAN+rVV10 passed 2 and missed 2, as the members' records say."}, {"for": ["n = 1 in 8 formula units, Ba₇NdTi₇AlO₂₄", "n = 2 in 8 formula units, Ba₆Nd₂Ti₆Al₂O₂₄", "n = 3 in 8 formula units, Ba₅Nd₃Ti₅Al₃O₂₄", "n = 4 in 8 formula units, Ba₄Nd₄Ti₄Al₄O₂₄"], "about": "DFT in VASP at 0 K, in small ordered cells, from structures that the learned potential PET-MAD proposed. Each functional has its own relaxations. A ferroelectric cell's permittivity is that of one frozen domain. So a dopant or strain that makes it more polar can lower it here, and yet raise it at room temperature, by bringing the Curie point nearer. No such permittivity has a check against measurements. Of the checks against measurements that bear on such cells, r²SCAN+rVV10 passed 2 and missed 3, as the members' records say. It missed the check of changes with doping and alloying. A doped cell is one arrangement in one shape of cell, either of which can decide the sign of a change."}, {"for": ["n = 6 in 8 formula units, Ba₂Nd₆Ti₂Al₆O₂₄"], "about": "DFT in VASP at 0 K, in small ordered cells, from structures that the learned potential PET-MAD proposed. Each functional has its own relaxations. A ferroelectric cell's permittivity is that of one frozen domain. So a dopant or strain that makes it more polar can lower it here, and yet raise it at room temperature, by bringing the Curie point nearer. No such permittivity has a check against measurements. Of the checks against measurements that bear on such cells, r²SCAN+rVV10 passed 2 and missed 1, as the members' records say. It missed the check of changes with doping and alloying. A doped cell is one arrangement in one shape of cell, either of which can decide the sign of a change."}], "members": [{"member": "n = 0", "note": "By formal charges, its ions' shifts give a polarisation in µC/cm² of 23.4 in r²SCAN+rVV10, 22.7 in PBEsol and 17.7 in the LDA. Its own record lists a doubt.", "r²SCAN+rVV10": 20.5, "PBEsol": 17.9, "LDA": 11.2}, {"member": "n = 1 in 8 formula units, Ba₇NdTi₇AlO₂₄", "note": "By formal charges, its ions' shifts give a polarisation in µC/cm² of 15.6 in r²SCAN+rVV10, 15.7 in PBEsol and 11.1 in the LDA. Its own record lists a doubt.", "r²SCAN+rVV10": 11.4, "PBEsol": 9.9, "LDA": 6.6}, {"member": "n = 2 in 8 formula units, Ba₆Nd₂Ti₆Al₂O₂₄", "note": "As the cell repeats, its added Nd and Al atoms form endless rows of sites under 4 Å apart. By formal charges, its ions' shifts give a polarisation in µC/cm² of 11 in r²SCAN+rVV10, 12.2 in PBEsol and 8.8 in the LDA. Its own record lists a doubt.", "r²SCAN+rVV10": 8.1, "PBEsol": 6.8, "LDA": 4.5}, {"member": "n = 3 in 8 formula units, Ba₅Nd₃Ti₅Al₃O₂₄", "note": "As the cell repeats, its added Nd and Al atoms form endless sheets of sites under 4 Å apart. By formal charges, its ions' shifts give a polarisation in µC/cm² of 7.6 in r²SCAN+rVV10, 8.8 in PBEsol and 6.4 in the LDA. Its own record lists a doubt.", "r²SCAN+rVV10": 6.3, "PBEsol": 4.9, "LDA": 9.6}, {"member": "n = 4 in 8 formula units, Ba₄Nd₄Ti₄Al₄O₂₄", "note": "As the cell repeats, its added Nd and Al atoms form an endless network of sites under 4 Å apart. By formal charges, its ions' shifts give a polarisation in µC/cm² of 0.9 in r²SCAN+rVV10, 1.9 in PBEsol and 1.7 in the LDA.", "r²SCAN+rVV10": 16.3, "PBEsol": 16.1, "LDA": 19.8}, {"member": "n = 6 in 8 formula units, Ba₂Nd₆Ti₂Al₆O₂₄", "note": "As the cell repeats, its remaining Ba and Ti atoms form endless rows of sites under 4 Å apart. By formal charges, its ions' shifts give a polarisation in µC/cm² of 1 in r²SCAN+rVV10, 1.2 in PBEsol and 1 in the LDA. Its own record lists a doubt.", "r²SCAN+rVV10": 30.4, "PBEsol": 27.2, "LDA": 31.7}], "agreement": {"margin": 0.4, "all methods": {"on_each_member's_sign": {"agree": 6, "disagree": 0}, "on_each_pair's_order": {"agree": 12, "disagree": 3}}, "PBEsol against r²SCAN+rVV10": {"on_each_member's_sign": {"agree": 6, "disagree": 0}, "on_each_pair's_order": {"agree": 15, "disagree": 0}, "mean_difference": -1.7, "mean_absolute_difference_as_percent_of_the_mean_size": 11.0, "mean_absolute_difference_in_changes_between_members_as_percent_of_their_mean_size": 11.7}, "LDA against r²SCAN+rVV10": {"on_each_member's_sign": {"agree": 6, "disagree": 0}, "on_each_pair's_order": {"agree": 12, "disagree": 3}, "mean_difference": -1.6, "mean_absolute_difference_as_percent_of_the_mean_size": 27.7, "mean_absolute_difference_in_changes_between_members_as_percent_of_their_mean_size": 57.3}}}, {"quantity": "the permittivity between fields of ±1 MV/cm along the most polarisable axis", "methods_and_checks": [{"for": ["n = 0"], "about": "DFT in VASP at 0 K, in small ordered cells, from structures that the learned potential PET-MAD proposed. Each functional has its own relaxations. Of the checks against measurements that bear on such cells, r²SCAN+rVV10 passed none and missed 1, as the members' records say."}, {"for": ["n = 1 in 8 formula units, Ba₇NdTi₇AlO₂₄", "n = 2 in 8 formula units, Ba₆Nd₂Ti₆Al₂O₂₄", "n = 3 in 8 formula units, Ba₅Nd₃Ti₅Al₃O₂₄", "n = 4 in 8 formula units, Ba₄Nd₄Ti₄Al₄O₂₄"], "about": "DFT in VASP at 0 K, in small ordered cells, from structures that the learned potential PET-MAD proposed. Each functional has its own relaxations. Of the checks against measurements that bear on such cells, r²SCAN+rVV10 passed none and missed 1, as the members' records say. A doped cell is one arrangement in one shape of cell, either of which can decide the sign of a change."}, {"for": ["n = 6 in 8 formula units, Ba₂Nd₆Ti₂Al₆O₂₄"], "about": "DFT in VASP at 0 K, in small ordered cells, from structures that the learned potential PET-MAD proposed. Each functional has its own relaxations. For such cells it has no check against measurements. A doped cell is one arrangement in one shape of cell, either of which can decide the sign of a change."}], "members": [{"member": "n = 0", "note": "The field switches it in the LDA. Its own record lists a doubt.", "r²SCAN+rVV10": 53.4, "PBEsol": 66.4, "LDA": 259.0}, {"member": "n = 1 in 8 formula units, Ba₇NdTi₇AlO₂₄", "note": "The field switches it in every functional. Its own record lists a doubt.", "r²SCAN+rVV10": 221.0, "PBEsol": 224.0, "LDA": 193.0}, {"member": "n = 2 in 8 formula units, Ba₆Nd₂Ti₆Al₂O₂₄", "note": "As the cell repeats, its added Nd and Al atoms form endless rows of sites under 4 Å apart. The field switches it in r²SCAN+rVV10 and PBEsol. Its own record lists a doubt.", "r²SCAN+rVV10": 170.0, "PBEsol": 176.0, "LDA": 161.0}, {"member": "n = 3 in 8 formula units, Ba₅Nd₃Ti₅Al₃O₂₄", "note": "As the cell repeats, its added Nd and Al atoms form endless sheets of sites under 4 Å apart. Its own record lists a doubt.", "r²SCAN+rVV10": 164.0, "PBEsol": 131.0, "LDA": 107.0}, {"member": "n = 4 in 8 formula units, Ba₄Nd₄Ti₄Al₄O₂₄", "note": "As the cell repeats, its added Nd and Al atoms form an endless network of sites under 4 Å apart.", "r²SCAN+rVV10": 74.1, "PBEsol": 68.8, "LDA": 55.7}, {"member": "n = 6 in 8 formula units, Ba₂Nd₆Ti₂Al₆O₂₄", "note": "As the cell repeats, its remaining Ba and Ti atoms form endless rows of sites under 4 Å apart. Its own record lists a doubt.", "r²SCAN+rVV10": 36.6, "PBEsol": 37.3, "LDA": 34.0}], "agreement": {"margin": 5.8, "all methods": {"on_each_member's_sign": {"agree": 6, "disagree": 0}, "on_each_pair's_order": {"agree": 11, "disagree": 4}}, "PBEsol against r²SCAN+rVV10": {"on_each_member's_sign": {"agree": 6, "disagree": 0}, "on_each_pair's_order": {"agree": 14, "disagree": 0, "too_close_to_tell": 1}, "mean_difference": -2.6, "mean_absolute_difference_as_percent_of_the_mean_size": 8.5, "mean_absolute_difference_in_changes_between_members_as_percent_of_their_mean_size": 19.5}, "LDA against r²SCAN+rVV10": {"on_each_member's_sign": {"agree": 6, "disagree": 0}, "on_each_pair's_order": {"agree": 11, "disagree": 4}, "mean_difference": 15.1, "mean_absolute_difference_as_percent_of_the_mean_size": 44.6, "mean_absolute_difference_in_changes_between_members_as_percent_of_their_mean_size": 102.7}}}, {"quantity": "the gap, in eV", "methods_and_checks": [{"for": ["n = 0"], "about": "DFT in VASP at 0 K, in small ordered cells, from structures that the learned potential PET-MAD proposed. Each functional has its own relaxations, but for the hybrids and any G₀W₀, which are on the r²SCAN+rVV10 structures. Of the checks against measurements that bear on such cells, HSE06 passed 1 and missed none, as the members' records say."}, {"for": ["n = 1 in 8 formula units, Ba₇NdTi₇AlO₂₄", "n = 2 in 8 formula units, Ba₆Nd₂Ti₆Al₂O₂₄", "n = 3 in 8 formula units, Ba₅Nd₃Ti₅Al₃O₂₄", "n = 4 in 8 formula units, Ba₄Nd₄Ti₄Al₄O₂₄", "n = 6 in 8 formula units, Ba₂Nd₆Ti₂Al₆O₂₄"], "about": "DFT in VASP at 0 K, in small ordered cells, from structures that the learned potential PET-MAD proposed. Each functional has its own relaxations, but for the hybrids and any G₀W₀, which are on the r²SCAN+rVV10 structures. Of the checks against measurements that bear on such cells, HSE06 passed 1 and missed none, as the members' records say. A doped cell is one arrangement in one shape of cell, either of which can decide the sign of a change."}], "members": [{"member": "n = 0", "note": "Its own record lists a doubt.", "r²SCAN+rVV10": 2.75, "PBEsol": 2.32, "LDA": 2.13, "HSE06": 3.87, "dielectric-dependent hybrid": 3.88, "G₀W₀": 4.3}, {"member": "n = 1 in 8 formula units, Ba₇NdTi₇AlO₂₄", "note": "Its own record lists a doubt.", "r²SCAN+rVV10": 2.52, "PBEsol": 2.15, "LDA": 1.99, "HSE06": 3.64, "dielectric-dependent hybrid": 3.64}, {"member": "n = 2 in 8 formula units, Ba₆Nd₂Ti₆Al₂O₂₄", "note": "As the cell repeats, its added Nd and Al atoms form endless rows of sites under 4 Å apart. Its own record lists a doubt.", "r²SCAN+rVV10": 2.3, "PBEsol": 1.97, "LDA": 1.84, "HSE06": 3.41, "dielectric-dependent hybrid": 3.44}, {"member": "n = 3 in 8 formula units, Ba₅Nd₃Ti₅Al₃O₂₄", "note": "As the cell repeats, its added Nd and Al atoms form endless sheets of sites under 4 Å apart. Its own record lists a doubt.", "r²SCAN+rVV10": 2.18, "PBEsol": 1.87, "LDA": 1.79, "HSE06": 3.29, "dielectric-dependent hybrid": 3.35}, {"member": "n = 4 in 8 formula units, Ba₄Nd₄Ti₄Al₄O₂₄", "note": "As the cell repeats, its added Nd and Al atoms form an endless network of sites under 4 Å apart.", "r²SCAN+rVV10": 2.67, "PBEsol": 2.37, "LDA": 2.36, "HSE06": 3.83, "dielectric-dependent hybrid": 3.96}, {"member": "n = 6 in 8 formula units, Ba₂Nd₆Ti₂Al₆O₂₄", "note": "As the cell repeats, its remaining Ba and Ti atoms form endless rows of sites under 4 Å apart. Its own record lists a doubt.", "r²SCAN+rVV10": 3.02, "PBEsol": 2.68, "LDA": 2.69, "HSE06": 4.23, "dielectric-dependent hybrid": 4.5}], "agreement": {"margin": 0.02, "all methods": {"on_each_member's_sign": {"agree": 6, "disagree": 0}, "on_each_pair's_order": {"agree": 14, "disagree": 1}}, "PBEsol against r²SCAN+rVV10": {"on_each_member's_sign": {"agree": 6, "disagree": 0}, "on_each_pair's_order": {"agree": 14, "disagree": 1}, "mean_difference": -0.347, "mean_absolute_difference_as_percent_of_the_mean_size": 13.5, "mean_absolute_difference_in_changes_between_members_as_percent_of_their_mean_size": 14.7}, "LDA against r²SCAN+rVV10": {"on_each_member's_sign": {"agree": 6, "disagree": 0}, "on_each_pair's_order": {"agree": 14, "disagree": 1}, "mean_difference": -0.44, "mean_absolute_difference_as_percent_of_the_mean_size": 17.1, "mean_absolute_difference_in_changes_between_members_as_percent_of_their_mean_size": 38.9}, "HSE06 against r²SCAN+rVV10": {"on_each_member's_sign": {"agree": 6, "disagree": 0}, "on_each_pair's_order": {"agree": 15, "disagree": 0}, "mean_difference": 1.14, "mean_absolute_difference_as_percent_of_the_mean_size": 44.2, "mean_absolute_difference_in_changes_between_members_as_percent_of_their_mean_size": 11.4}, "dielectric-dependent hybrid against r²SCAN+rVV10": {"on_each_member's_sign": {"agree": 6, "disagree": 0}, "on_each_pair's_order": {"agree": 14, "disagree": 1}, "mean_difference": 1.22, "mean_absolute_difference_as_percent_of_the_mean_size": 47.5, "mean_absolute_difference_in_changes_between_members_as_percent_of_their_mean_size": 40.5}}}]}